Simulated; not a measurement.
{"formula": "BaAs2", "space_group": "Pc", "property": "band gap under pressure", "method": {"name": "r²SCAN+rVV10, from cells of slightly less and more volume with the shape and atoms relaxed, at 0 K", "program": "dft", "known_error": "In our tests of r²SCAN on nine mostly stiff crystals without moments, the gap's dE/d ln V was on average 1.0 eV from the measured one and its dE/dP 7 meV per GPa, though a soft crystal's error per GPa can be many times that."}, "caution": "Some of these results are doubtful; see the notes after them.", "values": {"gap_slope_with_pressure_meV_per_GPa": null, "gap_slope_with_log_volume_eV": null, "least_direct_gap_slope_with_log_volume_eV": null, "hydrostatic_bulk_modulus_GPa": 37.7}, "structure": {"cell": {"a": 6.58, "b": 12.606, "c": 8.099, "beta": 127.96}, "sites": [["Ba", "2a", 0, 0.0771, 0], ["Ba", "2a", 0.2791, 0.2741, 0.5697], ["Ba", "2a", 0.5516, 0.4163, 0.2027], ["As", "2a", 0.1051, 0.4885, 0.2394], ["As", "2a", 0.4305, 0.0777, 0.9055], ["As", "2a", 0.5727, 0.1083, 0.4622], ["As", "2a", 0.7189, 0.155, 0.2526], ["As", "2a", 0.8529, 0.3439, 1.0026], ["As", "2a", 0.898, 0.3467, 0.7138]], "relaxed_in": "r²SCAN+rVV10", "starting_structure": "a measured one from the Crystallography Open Database"}, "ground_state": {"method": "r²SCAN+rVV10", "program": "dft", "energy_above_hull_meV_per_atom": 0, "band_gap_eV": 0.52, "magnetic_order": "none"}, "notes_on_the_results": {"notes": ["With 2% less and more volume (steps of 0.02 in ln V), and the shape and atoms relaxed, the pressure changes by +0.81 and −0.70 GPa, which is a bulk modulus of 37.7 GPa. Each 1% of volume changes a by 0.28%, b by 0.41% and c by 0.27%, and the angles too.", "The r²SCAN+rVV10 gap changes by −21 meV when squeezed and by +30 meV when stretched. Those make no single slope. The squeezed side alone gives a dE/d ln V of 1.04 eV and the stretched side 1.50, and neither counts as a result.", "The least direct gap changes by −22 meV when squeezed and by +35 meV when stretched. Those make no single slope. The squeezed side alone gives a dE/d ln V of 1.10 eV and the stretched side 1.77, and neither counts as a result.", "The remaining notes are on the crystal's structure and ground state.", "At its size, the gap in r²SCAN+rVV10 is typically 20 to 40% too narrow, by our tests, and can be under half the real one."]}, "run_times": {"this_property": ["r²SCAN+rVV10 relaxation in a fixed cell, 7 runs (18 atoms, 80 k-points): from 65 s (4 steps) to 2.5 min (6 steps) on 16 vCPUs, summing to 12 min.", "r²SCAN+rVV10 single point with band energies, 3 runs (18 atoms, 48 k-points, bands at 30 k-points): 24 to 28 s each on 16 vCPUs (AMD EPYC), summing to 78 s.", "Together these used 3.5 vCPU-hours."]}}